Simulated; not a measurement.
{"formula": "Mg2ZnIn", "space_group": "P4/mmm", "property": "surface energy and work function", "of": {"face": "(0 0 1)", "termination": "half a plane of In, with Mg at 2.27 Å beneath it as cut"}, "method": {"name": "r²SCAN on a slab", "program": "dft", "known_error": "In our r²SCAN tests, work functions were 0.2 eV too low on average and up to 0.7 (37 faces of 16 crystals), and five elements' mean surface energies within 21% of measurement; compounds' are untested."}, "notes": ["The surface stress is rough: in our test on one face of a metal, it went from 0.8 to 1.9 N/m with the mesh and the thickness.", "The cut leaves half of one plane on each side, and a face that ends in a whole plane can have very different values.", "The cut breaks 39.9 Mg–In (3.19 Å) and 10.0 In–In (3.17 Å) bonds per nm², for the two new faces together.", "The slab is bare and stoichiometric. A learned potential (PET-OMat) chose its cut and starting positions, from which r²SCAN relaxed it. A reconstruction may have been missed, and no other thickness was tried."], "values": {"surface_energy_J_per_m2": 0.77, "work_function_eV": 4.14, "tensile_surface_stress_averaged_over_directions_N_per_m": 0.3, "outer_atoms_move_out_from_slab_middle_A": {"In": -0.24}}, "structure": {"cell": {"a": 3.167, "c": 8.028}, "sites": [["Mg", "2g", 0, 0, 0.2175], ["Zn", "1c", 0.5, 0.5, 0], ["In", "1d", 0.5, 0.5, 0.5]], "relaxed_in": "r²SCAN", "starting_structure": "a calculated one from the Alexandria database", "slab": {"atoms": 16, "thickness_A": 16.1, "surface_cell": {"a": 3.17, "b": 6.33, "gamma": 90.0}}}, "ground_state": {"method": "r²SCAN", "program": "dft", "energy_above_hull_meV_per_atom": 55, "magnetic_order": "none"}, "notes_on_the_results": {"notes": ["Another cut of this face gives 0.69 J/m², as the mean of its two sides."]}, "run_times": {"this_property": ["The learned potential PET-OMat, first guess at the structure, which DFT may not use (4 atoms): 11 s on 4 vCPUs (AMD EPYC).", "The learned potential PET-OMat, screening and relaxations of candidate slabs, 3 runs (at most 112 atoms): from 32 s (1 face) to 2.8 min (14 faces) on 16 vCPUs (AMD EPYC), summing to 4.2 min.", "r²SCAN relaxation in a fixed cell, 5 runs (cell with vacuum): from 11 s (16 atoms, 72 k-points, 4 steps) to 95 s (40 atoms, 36 k-points, 7 steps) on 16 vCPUs, summing to 4.0 min.", "r²SCAN relaxation in a fixed cell (8 atoms, 144 k-points, cell with vacuum, 4 steps): 36 s on 4 vCPUs (Intel Xeon).", "r²SCAN single point, 6 runs: from 11 s (8 atoms, 1,458 k-points) to 2.2 min (40 atoms, 72 k-points, cell with vacuum) on 16 vCPUs, summing to 4.7 min.", "r²SCAN single point, 5 runs: from 24 s (4 atoms, 2,916 k-points) to 64 s (8 atoms, 1,512 k-points) on 4 vCPUs (Intel Xeon), summing to 3.7 min.", "Together these used 3.8 vCPU-hours.", "These runs were for 6 cuts of its faces together."]}}